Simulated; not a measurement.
{"formula": "La2Mn2C3", "space_group": "C2/m", "property": "plasma frequency and Fermi velocity", "method": {"name": "r²SCAN", "program": "The DFT code and BoltzTraP2 26.3.1", "known_error": "In our tests on 28 metals, its plasma frequencies missed the measured ones by 13% in the median and were mostly too high, most of all in the magnets Fe and FeSn, at 1.7 and 2.6 times the measured."}, "notes": ["BoltzTraP2 interpolated the bands from 614 irreducible k-points. The sums over the Fermi surface are at 300 K, without spin–orbit coupling. The plasma frequency is Drude's, unscreened. All electrons are taken to have one mean free path λ, which isn't calculated. Correlations that make electrons heavier are left out.", "These are the figures of the magnetic order that is given, and can change much with that order.", "The remaining notes are on the crystal's structure and ground state.", "r²SCAN can give a metal moments that are too large, or that the real one lacks, and can choose the wrong order."], "caution": "The crystal's structure or ground state is in some doubt; see the notes after the results.", "values": {"plasma_frequency_eV": 2.59, "rms_fermi_velocity_1e5_m_per_s": 2.96, "resistivity_times_mean_free_path_1e-16_ohm_m2": 22.8, "lowest_plasma_frequency_eV": 1.81, "highest_plasma_frequency_eV": 3.38, "resistivity_times_mean_free_path_along_best_axis_1e-16_ohm_m2": 14.6, "resistivity_times_mean_free_path_along_worst_axis_1e-16_ohm_m2": 42.5}, "structure": {"cell": {"a": 11.596, "b": 3.527, "c": 6.593, "beta": 130.59}, "sites": [["La", "4i", 0.431, 0, 0.1924], ["Mn", "4i", 0.1993, 0, 0.3193], ["C", "2a", 0, 0, 0], ["C", "4i", 0.2062, 0, 0.6313]], "relaxed_in": "r²SCAN", "starting_structure": "a guess, made by putting other elements into a known structure and scaling its cell"}, "ground_state": {"method": "r²SCAN", "program": "dft", "energy_above_hull_meV_per_atom": 91, "magnetic_order": "antiferromagnetic"}, "notes_on_the_results": {"notes": ["The plasma frequency is 3.38 eV along b, 2.34 at 11° from c and 1.81 at 11° from the normal to the bc plane, with a root mean square of 2.59. On their own k-mesh, these sums have 0.43 states per eV and atom at the Fermi level.", "The resistivity times λ is 14.6 × 10⁻¹⁶ Ω m² along b, 25.2 at 3° from c and 42.5 at 3° from the normal to the bc plane, with a harmonic mean of 22.8.", "The remaining notes are on the crystal's structure and ground state.", "The crystal's relaxation moved far from the starting structure.", "Another structure of this formula, one from Alexandria in space group C2/m too but with its atoms arranged differently, lies 7 meV per atom below the crystal."]}, "run_times": {"this_property": ["r²SCAN single point with band energies, 3 runs (7 atoms, 980 k-points, spin-polarised): from 31 s (bands at 205 k-points) to 40 s (bands at 614 k-points) on 16 vCPUs, summing to 1.8 min.", "BoltzTraP2, band interpolation and Boltzmann transport, 2 runs (7 atoms, 8 bands): 5 s (205 irreducible k-points) and 5 s (614 irreducible k-points) on 4 vCPUs (Intel Xeon).", "Together these used 30 vCPU-minutes."]}}